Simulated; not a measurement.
{"formula": "Pb3As2Te6", "space_group": "R-3m", "property": "spin–orbit splittings at the band edges", "method": {"name": "r²SCAN with spin–orbit coupling", "program": "dft", "known_error": "In our tests on 11 semiconductors with no atom heavier than tellurium, r²SCAN's split-off energies were typically 5% under the measured ones (in Carrier and Wei, arXiv:cond-mat/0403409), while its gaps are usually too narrow, and its spin splittings have had only one test against measurement (Sakano et al., arXiv:1205.3005)."}, "notes": ["The bands, and so the gap, were made self-consistent with spin–orbit coupling, with no atom moved.", "The crystal has an inversion, which with time reversal keeps every level twofold, so no band's spins are split.", "Coordinates of k are in the reciprocal axes of the conventional cell.", "The remaining notes are on the crystal's structure and ground state.", "The ground state's two gaps alone don't show whether spin–orbit coupling has inverted the bands.", "Without spin–orbit coupling, the gap in r²SCAN+rVV10 of a compound of Pb, Bi or Po can be far wider than the real one, as it is in PbTe and Bi₂Te₃.", "With spin–orbit coupling a gap in r²SCAN+rVV10 is usually too narrow, unless the bands are inverted, so it needn't be nearer the real one than the gap without."], "caution": "Some of these results are doubtful; see the notes after them.", "values": {"r²SCAN_gap_without_the_coupling_eV": 0.44, "r²SCAN_gap_with_the_coupling_eV": 0.07, "valence_top_at": "zone-boundary point k = (0, 0, 1.5)", "conduction_bottom_at": "zone-boundary point k = (0, 0, 1.5)", "valence_spin_splitting_meV": 0, "valence_spin_splitting_coefficient_α_eV_Å": 0, "conduction_spin_splitting_meV": 0, "conduction_spin_splitting_coefficient_α_eV_Å": 0}, "structure": {"cell": {"a": 4.327, "c": 63.236}, "sites": [["Pb", "3a", 0, 0, 0], ["Pb", "6c", 0, 0, 0.2699], ["As", "6c", 0, 0, 0.4562], ["Te", "6c", 0, 0, 0.095], ["Te", "6c", 0, 0, 0.1879], ["Te", "6c", 0, 0, 0.3649]], "relaxed_in": "r²SCAN+rVV10", "starting_structure": "a guess, made by putting other elements into another crystal's structure, and relaxing or resizing it with learned potentials"}, "ground_state": {"method": "r²SCAN+rVV10", "program": "dft", "energy_above_hull_meV_per_atom": 54, "magnetic_order": "none"}, "notes_on_the_results": {"notes": ["In so narrow a gap the coupling may have inverted the bands, which this calculation doesn't check.", "Without the coupling, neither edge is a threefold level that lies clear of the other bands, so no split-off energy is given."]}, "run_times": {"this_property": ["r²SCAN single point, 2 runs (11 atoms): 15 s (49 k-points) and 26 s (169 k-points) on 4 vCPUs (Intel Xeon).", "r²SCAN single point with band energies (11 atoms, 100 k-points, bands at 49 k-points): 5 s on 16 vCPUs (AMD EPYC).", "r²SCAN single point with band energies, 3 runs (11 atoms, 100 k-points): from 15 s (bands at 11 k-points) to 20 s (bands at 28 k-points) on 4 vCPUs (Intel Xeon), summing to 50 s.", "r²SCAN+SOC single point with band energies (11 atoms, 49 k-points, with a search for the band edges over many further k-points): 35 s on 16 vCPUs (Intel Xeon).", "Together these used 17 vCPU-minutes."]}}